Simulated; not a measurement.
{"formula": "Cu2MgTiS4", "space_group": "I-42m", "property": "self-trapping of a carrier as a small polaron", "of": {"carrier": "hole"}, "method": {"name": "r²SCAN supercell at one k-point, searched from several distortions in PBEsol, with the carrier's self-interaction avoided by taking its energy from an orbital of the distorted, neutral cell and its forces from a run with a twentieth of it", "program": "VASP 6.6.1, with our DFT code for the permittivities", "known_error": "In 34 cases in oxides and halides, of which only three were free holes, it agreed with measurement on whether a carrier traps itself."}, "notes": ["A starting distortion around a single atom was calculated for Cu and S, and for no other element.", "The remaining notes are on the crystal's structure and ground state.", "r²SCAN puts Cu's and Ag's filled d levels too high, so such a compound's gap is typically 0.6 to 1.1 eV too narrow, and can close."], "structure": {"cell": {"a": 5.466, "c": 10.481}, "sites": [["Cu", "4d", 0, 0.5, 0.25], ["Mg", "2a", 0, 0, 0], ["Ti", "2b", 0, 0, 0.5], ["S", "8i", 0.2373, 0.2373, 0.3694]], "relaxed_in": "r²SCAN", "starting_structure": "a calculated one from the Alexandria database"}, "values": {"trapping_energy_eV": 0.0}, "ground_state": {"method": "r²SCAN", "program": "our DFT code", "energy_above_hull_meV_per_atom": 45, "magnetic_order": "none"}, "notes_on_the_results": {"notes": ["The supercell has 48 atoms, and its images lie 10.1 Å apart. In that cell, at one mean-value k-point, away from Γ, VASP relaxed six starting distortions with PBEsol, in which none bound the hole, and then the likeliest of them with r²SCAN. In r²SCAN, at that k-point, the undistorted cell's highest filled orbital is 69% on Cu, 24% on S and 7% on Ti, counting only what lies within spheres about the atoms.", "No self-trapped hole was found. From the likeliest starting structure it spread too far to count as localised in both functionals, even when the forces that it exerts on the atoms were artificially increased. So the trapping energy is given as 0. A large polaron, wider than the cell, isn't ruled out."]}, "run_times": {"this_property": ["Our DFT code, r²SCAN single point (8 atoms, 75 k-points): 9 s on 4 vCPUs (Intel Xeon).", "Our DFT code, r²SCAN DFPT Γ-point phonons, permittivity and Born charges with their ground state (8 atoms, 147 k-points, further k-points of its own for the field's response): 55 s on 16 vCPUs (Intel Xeon).", "pydefect, finite-size charge corrections: 3 s on 4 vCPUs (AMD EPYC)."]}}